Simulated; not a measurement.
{"material": "PbTiO₃/AgSbO₃ on SrTiO₃(001)", "family": "junctions of perovskite oxides", "design": {"substrate": "SrTiO3", "face": "001", "first": "PbTiO3", "second": "AgSbO3"}, "junction": "PbTiO₃/AgSbO₃ on SrTiO₃(001)", "structure": "perovskite", "substrate": "SrTiO₃", "face": "(001)", "method": {"program": "dft", "version": "0.2.0 for most permittivities and relaxations of superlattices", "settings": "PAW at 520 eV. Each layer is relaxed in r²SCAN as a strained bulk crystal. Its band edges are those of a dielectric-dependent hybrid, which is PBE0 with its share of exact exchange set once to the inverse of the layer's electronic permittivity in r²SCAN. r²SCAN adds the shifts from a finer k-mesh and from spin–orbit coupling. The potentials at the atoms of an r²SCAN superlattice line up the two layers, whose middles are held while the interfaces relax, and the barriers are the mean of its two interfaces'."}, "check_against_measurements": {"summary": "The barrier for holes was compared with five measured junctions (Schafranek et al., 2011; Treske et al., 2015; Baniecki et al., 2017; Kim et al., 2019; Hoffmann et al., 2026), which are too few for a verdict. Two of the five are photoemission values that their authors think 0.3 and 0.4 eV too small, and two more junctions were left out since laboratories disagree. Its mean error was 0.58 eV in a value, more than the measured values' mean size of 0.34 eV, and 0.43 eV in a change between two junctions, which beats predicting no change (0.73 eV) only through one of the five. Two barriers calculated as 1.1 eV were measured as 0.16 and 0.30 eV, and one calculated as −0.54 eV as 0.15 eV. HSE06, which hadn't been chosen beforehand, did better on the same five, with 0.37 eV in a value and 0.16 eV in a change. The barrier for electrons did worse than predicting no change, with a mean error of 1.2 eV on six junctions, whose values were derived from valence offsets and gaps, or from tunnelling fits that their authors call underestimates (Kim et al., 2017 and 2019; Cho et al., 2021). Alloys and the gaps are unchecked.", "properties": {"barrier for holes": {"bar": "missed, with too few cases, an error in a change of 0.43 eV, against a bar of 0.35 and 0.73 for predicting no change, and an error in a value of 0.58 eV, against a bar of 0.17", "least_change_taken_as_resolved": "0.75 eV"}}, "failed": {"barrier for electrons": "an error in a change of 0.83 eV, against a bar of 0.13 and 0.27 for predicting no change"}}, "warnings": "An alloy is one small ordered cell, the interfaces are undoped, and the atoms don't vibrate. Whether a layer could be grown, or would relax its strain, separate or take another structure, is untested. Each bulk layer keeps a centre of inversion, so a ferroelectric is calculated unpolarised. The superlattice's free planes can polarise. In five junctions with a titanate, barring their moves in the plane changed the r²SCAN line-up by up to 0.05 eV. Relaxed in the DFT code's r²SCAN, eleven alloys' lattice constants lay from 0.1% below to 0.8% above the interpolated ones, so an alloy's strains can be out by that much. Two B cations in equal amounts are in rock-salt order, whose gap may be far from a random alloy's. The layers share an AO plane at one interface and a BO₂ plane at the other, and the barriers are the mean of the two. Those planes leave no charge even where the cations' valences differ, so any electron gas is left out.", "definitions": "The barrier for electrons is the second layer's conduction edge less the first's, and that for holes is the first's valence edge less the second's. Of the four methods, the last is the result, and the only one that the check against measurements speaks of. The substrate only sets the lattice in the plane. Strain is positive under tension, against a lattice that in an alloy is interpolated linearly between calculated ones.", "barriers_from_the_first_layer_into_the_second_eV": {"r²SCAN": {"electrons": -1.69, "holes": 0.07}, "HSE06": {"electrons": -2.19, "holes": 0.617}, "dielectric-dependent hybrid": {"electrons": -1.961, "holes": 0.575}, "that hybrid with spin–orbit coupling": {"electrons": -1.916, "holes": 0.506}}, "calculated_alignment": "staggered (type II)", "layers": [{"material": "PbTiO₃", "is_an_ordered_model_of_an_alloy": false, "strains_along_the_cell_vectors_in_the_plane_percent": [-0.72, -0.72], "principal_strains_in_the_plane_percent": [-0.72, -0.72], "strain_along_the_growth_percent": 0.75, "mean_bonds_A": {"Ti–O": 1.966}, "mean_B_O_B_angles_degrees": {"in the plane": 171.3, "across the plane": 179.8}, "electronic_permittivity_r2scan": 7.59, "share_of_exact_exchange": 0.132, "orbitals_of_the_edges_r2scan": {"valence": {"O 2p": 0.729, "Pb 6s": 0.269}, "conduction": {"Ti 3d": 0.999}}, "gap_eV": {"r²SCAN": 1.809, "HSE06": 2.621, "dielectric-dependent hybrid": 2.442, "that hybrid with spin–orbit coupling": 2.41}, "structure_before_relaxing_A": {"symbols": ["O", "O", "O", "O", "O", "O", "O", "O", "O", "O", "O", "O", "Ti", "Ti", "Ti", "Ti", "Pb", "Pb", "Pb", "Pb"], "cell": [[5.524, 0.0, 0.0], [0.0, 5.524, 0.0], [0.0, 0.0, 7.903139]], "positions": [[1.2429, 1.5191, -0.197571], [4.0049, 1.2429, 0.197571], [1.5191, 4.2811, -0.197571], [4.2811, 4.0049, 0.197571], [0.276211, 0.0, 1.975785], [2.485789, 2.762, 1.975785], [1.5191, 1.2429, 4.14914], [4.2811, 1.5191, 3.753999], [1.2429, 4.0049, 4.14914], [4.0049, 4.2811, 3.753999], [-0.276211, 0.0, 5.927354], [3.038211, 2.762, 5.927354], [0.0, 0.0, 0.0], [2.762, 2.762, 0.0], [0.0, 0.0, 3.951569], [2.762, 2.762, 3.951569], [2.762, 0.0, 1.975785], [0.0, 2.762, 1.975785], [2.762, 0.0, 5.927354], [0.0, 2.762, 5.927354]]}, "structure_after_relaxing_A": {"symbols": ["O", "O", "O", "O", "O", "O", "O", "O", "O", "O", "O", "O", "Ti", "Ti", "Ti", "Ti", "Pb", "Pb", "Pb", "Pb"], "cell": [[5.524, 0.0, 0.0], [0.0, 5.524, 0.0], [0.0, -0.000672, 7.927784]], "positions": [[1.275947, 1.485381, 7.925175], [4.037947, 1.275946, 0.002609], [1.486053, 4.247381, 7.925175], [4.248053, 4.037946, 0.002609], [0.004009, -0.000168, 1.981946], [2.757991, 2.761832, 1.981946], [1.486053, 1.27561, 3.966501], [4.248053, 1.485717, 3.961283], [1.275947, 4.03761, 3.966501], [4.037947, 4.247717, 3.961283], [5.519991, -0.000504, 5.945838], [2.766009, 2.761496, 5.945838], [-0.0, -0.0, -0.0], [2.762, 2.762, -0.0], [0.0, -0.000336, 3.963892], [2.762, 2.761664, 3.963892], [2.761705, -0.000168, 1.981946], [0.000295, 2.761832, 1.981946], [2.762295, -0.000504, 5.945838], [-0.000295, 2.761496, 5.945838]]}}, {"material": "AgSbO₃", "is_an_ordered_model_of_an_alloy": false, "strains_along_the_cell_vectors_in_the_plane_percent": [0.05, 0.05], "principal_strains_in_the_plane_percent": [0.05, 0.05], "strain_along_the_growth_percent": -0.03, "mean_bonds_A": {"Sb–O": 1.999}, "mean_B_O_B_angles_degrees": {"in the plane": 155.3, "across the plane": 155.1}, "electronic_permittivity_r2scan": 6.03, "share_of_exact_exchange": 0.166, "orbitals_of_the_edges_r2scan": {"valence": {"O 2s": 0.007, "O 2p": 0.339, "Sb 5p": 0.006, "Ag 4d": 0.645}, "conduction": {"O 2s": 0.174, "O 2p": 0.365, "Sb 5s": 0.211, "Ag 5s": 0.159, "Ag 4d": 0.089}}, "gap_eV": {"r²SCAN": 0.189, "HSE06": 1.047, "dielectric-dependent hybrid": 1.056, "that hybrid with spin–orbit coupling": 0.999}, "structure_before_relaxing_A": {"symbols": ["O", "O", "O", "O", "O", "O", "O", "O", "O", "O", "O", "O", "Sb", "Sb", "Sb", "Sb", "Ag", "Ag", "Ag", "Ag"], "cell": [[5.524, 0.0, 0.0], [0.0, 5.524, 0.0], [0.0, 0.0, 7.805455]], "positions": [[1.2429, 1.5191, -0.195133], [4.0049, 1.2429, 0.195133], [1.5191, 4.2811, -0.195133], [4.2811, 4.0049, 0.195133], [0.276204, 0.0, 1.951364], [2.485796, 2.762, 1.951364], [1.5191, 1.2429, 4.097861], [4.2811, 1.5191, 3.707595], [1.2429, 4.0049, 4.097861], [4.0049, 4.2811, 3.707595], [-0.276204, 0.0, 5.854092], [3.038204, 2.762, 5.854092], [0.0, 0.0, 0.0], [2.762, 2.762, 0.0], [0.0, 0.0, 3.902728], [2.762, 2.762, 3.902728], [2.762, 0.0, 1.951364], [0.0, 2.762, 1.951364], [2.762, 0.0, 5.854092], [0.0, 2.762, 5.854092]]}, "structure_after_relaxing_A": {"symbols": ["O", "O", "O", "O", "O", "O", "O", "O", "O", "O", "O", "O", "Sb", "Sb", "Sb", "Sb", "Ag", "Ag", "Ag", "Ag"], "cell": [[5.524, 0.0, 0.0], [0.0, 5.524, 0.0], [0.0, 0.032495, 7.805707]], "positions": [[1.16808, 1.625735, 7.500902], [3.93008, 1.16876, 0.304805], [1.59392, 4.387735, 7.500902], [4.35592, 3.93076, 0.304805], [0.431335, 0.008124, 1.951427], [2.330665, 2.770124, 1.951427], [1.59392, 1.185007, 4.207658], [4.35592, 1.609488, 3.598049], [1.16808, 3.947007, 4.207658], [3.93008, 4.371488, 3.598049], [5.092665, 0.024371, 5.85428], [3.193335, 2.786371, 5.85428], [0.0, 0.0, -0.0], [2.762, 2.762, 0.0], [0.0, 0.016247, 3.902853], [2.762, 2.778247, 3.902853], [2.759976, 0.008124, 1.951427], [0.002024, 2.770124, 1.951427], [2.764024, 0.024371, 5.85428], [-0.002024, 2.786371, 5.85428]]}}], "superlattice": {"thicknesses_A": {"AgSbO₃": 21.5, "PbTiO₃": 25.8}, "atoms_held": [1, 3, 6, 8, 11, 14, 17, 20, 23, 26, 29, 31, 34, 36, 39, 42, 45, 48, 51, 53, 56, 59, 63, 66, 70, 73, 76, 79, 82, 85, 89, 92, 95, 98, 102, 105, 108, 111, 115, 118], "structure_before_relaxing_A": {"symbols": ["O", "O", "O", "O", "O", "O", "O", "O", "O", "O", "O", "O", "O", "O", "O", "O", "O", "O", "O", "O", "O", "O", "O", "O", "O", "O", "O", "O", "O", "O", "O", "O", "O", "Sb", "Sb", "Sb", "Sb", "Sb", "Sb", "Sb", "Sb", "Sb", "Sb", "Sb", "Ag", "Ag", "Ag", "Ag", "Ag", "Ag", "Ag", "Ag", "Ag", "Ag", "Ag", "O", "O", "O", "O", "O", "O", "O", "O", "O", "O", "O", "O", "O", "O", "O", "O", "O", "O", "O", "O", "O", "O", "O", "O", "O", "O", "O", "O", "O", "O", "O", "O", "O", "O", "O", "O", "O", "O", "O", "Ti", "Ti", "Ti", "Ti", "Ti", "Ti", "Ti", "Ti", "Ti", "Ti", "Ti", "Ti", "Ti", "Pb", "Pb", "Pb", "Pb", "Pb", "Pb", "Pb", "Pb", "Pb", "Pb", "Pb", "Pb", "Pb"], "cell": [[5.524, 0.0, 0.0], [0.0, 5.524, 0.0], [0.0, 0.087177, 47.230992]], "positions": [[1.16808, 1.680417, 46.926187], [1.16808, 1.625735, 7.500902], [1.16808, 1.65823, 15.306609], [3.93008, 1.201255, 8.110512], [3.93008, 1.23375, 15.916219], [1.59392, 4.442417, 46.926187], [1.59392, 4.387735, 7.500902], [1.59392, 4.42023, 15.306609], [4.35592, 3.963255, 8.110512], [4.35592, 3.99575, 15.916219], [0.431335, 0.008124, 1.951427], [0.431335, 0.040619, 9.757134], [0.431335, 0.073114, 17.562841], [2.330665, 2.770124, 1.951427], [2.330665, 2.802619, 9.757134], [2.330665, 2.835114, 17.562841], [1.59392, 1.185007, 4.207658], [1.59392, 1.217502, 12.013365], [1.59392, 1.249997, 19.819072], [4.35592, 1.609488, 3.598049], [4.35592, 1.641983, 11.403756], [4.35592, 1.674478, 19.209463], [1.16808, 3.947007, 4.207658], [1.16808, 3.979502, 12.013365], [1.16808, 4.011997, 19.819072], [3.93008, 4.371488, 3.598049], [3.93008, 4.403983, 11.403756], [3.93008, 4.436478, 19.209463], [5.092665, 0.024371, 5.85428], [5.092665, 0.056866, 13.659987], [3.193335, 2.786371, 5.85428], [3.193335, 2.818866, 13.659987], [3.193335, 2.851361, 21.465694], [0.0, 0.0, 0.0], [0.0, 0.032495, 7.805707], [0.0, 0.06499, 15.611414], [2.762, 2.794495, 7.805707], [2.762, 2.82699, 15.611414], [0.0, 0.016247, 3.902853], [0.0, 0.048742, 11.70856], [0.0, 0.081237, 19.514267], [2.762, 2.778247, 3.902853], [2.762, 2.810742, 11.70856], [2.762, 2.843237, 19.514267], [2.759976, 0.008124, 1.951427], [2.759976, 0.040619, 9.757134], [2.759976, 0.073114, 17.562841], [0.002024, 2.770124, 1.951427], [0.002024, 2.802619, 9.757134], [0.002024, 2.835114, 17.562841], [2.764024, 0.024371, 5.85428], [2.764024, 0.056866, 13.659987], [5.521976, 2.786371, 5.85428], [5.521976, 2.818866, 13.659987], [5.521976, 2.851361, 21.465694], [1.275947, 1.575246, 23.445031], [1.275947, 1.574574, 31.372815], [1.275947, 1.573902, 39.300599], [4.037947, 1.365139, 23.450249], [4.037947, 1.364467, 31.378033], [4.037947, 1.363795, 39.305817], [4.037947, 1.275946, 0.002609], [1.486053, 4.337246, 23.445031], [1.486053, 4.336574, 31.372815], [1.486053, 4.335902, 39.300599], [4.248053, 4.127139, 23.450249], [4.248053, 4.126467, 31.378033], [4.248053, 4.125795, 39.305817], [4.248053, 4.037946, 0.002609], [0.004009, 0.089025, 25.429586], [0.004009, 0.088353, 33.35737], [0.004009, 0.087681, 41.285154], [2.757991, 2.851025, 25.429586], [2.757991, 2.850353, 33.35737], [2.757991, 2.849681, 41.285154], [1.486053, 1.364803, 27.414141], [1.486053, 1.364131, 35.341925], [1.486053, 1.363459, 43.269709], [4.248053, 1.57491, 27.408923], [4.248053, 1.574238, 35.336707], [4.248053, 1.573566, 43.264491], [1.275947, 4.126803, 27.414141], [1.275947, 4.126131, 35.341925], [1.275947, 4.125459, 43.269709], [4.037947, 4.33691, 27.408923], [4.037947, 4.336238, 35.336707], [4.037947, 4.335566, 43.264491], [5.519991, 0.089361, 21.465694], [5.519991, 0.088689, 29.393478], [5.519991, 0.088017, 37.321262], [5.519991, 0.087345, 45.249046], [2.766009, 2.850689, 29.393478], [2.766009, 2.850017, 37.321262], [2.766009, 2.849345, 45.249046], [0.0, 0.089193, 23.44764], [0.0, 0.088521, 31.375424], [0.0, 0.087849, 39.303208], [2.762, 2.851193, 23.44764], [2.762, 2.850521, 31.375424], [2.762, 2.849849, 39.303208], [2.762, 2.762, -0.0], [0.0, 0.088857, 27.411532], [0.0, 0.088185, 35.339316], [0.0, 0.087513, 43.2671], [2.762, 2.850857, 27.411532], [2.762, 2.850185, 35.339316], [2.762, 2.849513, 43.2671], [2.761705, 0.089025, 25.429586], [2.761705, 0.088353, 33.35737], [2.761705, 0.087681, 41.285154], [0.000295, 2.851025, 25.429586], [0.000295, 2.850353, 33.35737], [0.000295, 2.849681, 41.285154], [2.762295, 0.089361, 21.465694], [2.762295, 0.088689, 29.393478], [2.762295, 0.088017, 37.321262], [2.762295, 0.087345, 45.249046], [5.523705, 2.850689, 29.393478], [5.523705, 2.850017, 37.321262], [5.523705, 2.849345, 45.249046]]}, "structure_after_relaxing_A": {"symbols": ["O", "O", "O", "O", "O", "O", "O", "O", "O", "O", "O", "O", "O", "O", "O", "O", "O", "O", "O", "O", "O", "O", "O", "O", "O", "O", "O", "O", "O", "O", "O", "O", "O", "Sb", "Sb", "Sb", "Sb", "Sb", "Sb", "Sb", "Sb", "Sb", "Sb", "Sb", "Ag", "Ag", "Ag", "Ag", "Ag", "Ag", "Ag", "Ag", "Ag", "Ag", "Ag", "O", "O", "O", "O", "O", "O", "O", "O", "O", "O", "O", "O", "O", "O", "O", "O", "O", "O", "O", "O", "O", "O", "O", "O", "O", "O", "O", "O", "O", "O", "O", "O", "O", "O", "O", "O", "O", "O", "O", "Ti", "Ti", "Ti", "Ti", "Ti", "Ti", "Ti", "Ti", "Ti", "Ti", "Ti", "Ti", "Ti", "Pb", "Pb", "Pb", "Pb", "Pb", "Pb", "Pb", "Pb", "Pb", "Pb", "Pb", "Pb", "Pb"], "cell": [[5.524, 0.0, 0.0], [0.0, 5.524, 0.0], [0.0, 0.087177, 47.230992]], "positions": [[1.275161, 1.551232, 47.029089], [1.16808, 1.625735, 7.500902], [1.152933, 1.670286, 15.339221], [3.93008, 1.201255, 8.110512], [3.91501, 1.225913, 15.920129], [1.477217, 4.287226, 47.016406], [1.59392, 4.387735, 7.500902], [1.594684, 4.427416, 15.291536], [4.35592, 3.963255, 8.110512], [4.365429, 3.982974, 15.887996], [0.399905, -0.050015, 1.983584], [0.431335, 0.040619, 9.757134], [0.390957, 0.010778, 17.554281], [2.427607, 2.752612, 1.973213], [2.330665, 2.802619, 9.757134], [2.357726, 2.920503, 17.553462], [1.607417, 1.173649, 4.195434], [1.59392, 1.217502, 12.013365], [1.639718, 1.21843, 19.662918], [4.382313, 1.633648, 3.599626], [4.35592, 1.641983, 11.403756], [4.378028, 1.708079, 19.213604], [1.150304, 3.93501, 4.205568], [1.16808, 3.979502, 12.013365], [1.142626, 3.997679, 19.836986], [3.905314, 4.400085, 3.613098], [3.93008, 4.403983, 11.403756], [3.871294, 4.506347, 19.349894], [5.090328, 0.02968, 5.862674], [5.092665, 0.056866, 13.659987], [3.193864, 2.783844, 5.858961], [3.193335, 2.818866, 13.659987], [3.021845, 2.800468, 21.44779], [0.009347, -0.011742, 0.043821], [0.0, 0.032495, 7.805707], [-0.006061, 0.062614, 15.605715], [2.762, 2.794495, 7.805707], [2.761084, 2.832226, 15.604855], [-0.003387, 0.018995, 3.920309], [0.0, 0.048742, 11.70856], [0.009825, 0.091824, 19.50301], [2.762223, 2.784482, 3.914304], [2.762, 2.810742, 11.70856], [2.758701, 2.84802, 19.500597], [2.784562, 0.045273, 1.899401], [2.759976, 0.040619, 9.757134], [2.757281, 0.072288, 17.553938], [0.007547, 2.778137, 1.895701], [0.002024, 2.802619, 9.757134], [0.006473, 2.844266, 17.561682], [2.7584, 0.022803, 5.855158], [2.764024, 0.056866, 13.659987], [5.524182, 2.782011, 5.856496], [5.521976, 2.818866, 13.659987], [5.547344, 2.821649, 21.643719], [1.334926, 1.469914, 23.428497], [1.275947, 1.574574, 31.372815], [1.271085, 1.516417, 39.26776], [4.063416, 1.435521, 23.589449], [4.037947, 1.364467, 31.378033], [4.026876, 1.370036, 39.316728], [3.989715, 1.208181, 0.128735], [1.30912, 4.212045, 23.375589], [1.486053, 4.336574, 31.372815], [1.373682, 4.252039, 39.293001], [4.05654, 4.26741, 23.54172], [4.248053, 4.126467, 31.378033], [4.157006, 4.165106, 39.316193], [4.267453, 3.971555, 0.149375], [-0.016304, 0.067248, 25.431442], [0.004009, 0.088353, 33.35737], [-0.017867, 0.066023, 41.295925], [2.630304, 2.880043, 25.433302], [2.757991, 2.850353, 33.35737], [2.638426, 2.783451, 41.272647], [1.327512, 1.478441, 27.43627], [1.486053, 1.364131, 35.341925], [1.321319, 1.446887, 43.338759], [4.09498, 1.470559, 27.385853], [4.248053, 1.574238, 35.336707], [4.072633, 1.415458, 43.205442], [1.298897, 4.194737, 27.456403], [1.275947, 4.126131, 35.341925], [1.304579, 4.178965, 43.310036], [4.060609, 4.27031, 27.406865], [4.037947, 4.336238, 35.336707], [4.094764, 4.222013, 43.200078], [5.29134, 0.209136, 21.449203], [5.449741, 0.102692, 29.399384], [5.519991, 0.088017, 37.321262], [5.325766, 0.033099, 45.280384], [2.720639, 2.84318, 29.397804], [2.766009, 2.850017, 37.321262], [2.847857, 2.796893, 45.246382], [0.093393, 0.080637, 23.469779], [0.0, 0.088521, 31.375424], [0.071601, 0.117292, 39.274479], [2.867462, 2.834161, 23.468909], [2.762, 2.850521, 31.375424], [2.831431, 2.879112, 39.321095], [2.75534, 2.783504, 0.117685], [0.110125, 0.078917, 27.421255], [0.0, 0.088185, 35.339316], [0.060479, 0.121642, 43.215473], [2.860365, 2.846617, 27.418467], [2.762, 2.850185, 35.339316], [2.85267, 2.90102, 43.325863], [2.959695, 0.070315, 25.453532], [2.761705, 0.088353, 33.35737], [2.917439, 0.203451, 41.281965], [0.187749, 2.837754, 25.41001], [0.000295, 2.850353, 33.35737], [0.175849, 2.935383, 41.279413], [2.821661, 0.061679, 21.656406], [2.898916, 0.083515, 29.402375], [2.762295, 0.088017, 37.321262], [2.824005, 0.215719, 45.223112], [5.658026, 2.83476, 29.392501], [5.523705, 2.850017, 37.321262], [5.636097, 2.907923, 45.220797]]}}, "run_times": ["r²SCAN relaxation of a strained layer in the DFT code, 4 runs (20 atoms): 33 to 89 s each on 16 vCPUs (AMD EPYC, Intel Xeon).", "r²SCAN bands and permittivity of a strained layer in the DFT code, 2 runs (20 atoms): 142 to 157 s each on 16 vCPUs (AMD EPYC, Intel Xeon).", "r²SCAN, HSE06, dielectric-dependent hybrid and spin–orbit levels of a strained layer in the DFT code, 2 runs (20 atoms): 142 to 164 s each on 16 vCPUs (AMD EPYC, Intel Xeon).", "r²SCAN relaxation of the superlattice (120 atoms): 582 s on 16 vCPUs (Intel Xeon)."]}